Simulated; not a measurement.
{"formula": "K4Ba2SnP4", "space_group": "Cc", "property": "relaxed structure and formation energy", "method": {"name": "r²SCAN+rVV10", "program": "dft"}, "notes": ["A learned potential took the relaxation's first steps, and DFT finished it. No distortion of lower symmetry was looked for, except any that an order of spins or orbitals brings, so the crystal may be unstable against one.", "The values with spin–orbit coupling rest on a further run, with no atom moved. All the others leave it out.", "The hull is built from a list of measured and predicted phases of these elements, in the same method. Most of those were relaxed by a learned potential and then loosely by DFT, which in a few left the potential's cell as it was.", "A label such as K1 counts that element's sites, in the structure's order.", "Our list of phases has no other structure of this formula, so none was compared.", "The relaxed crystal is itself among the listed phases, one from the Materials Project."], "caution": "Some of these results are doubtful; see the notes after them.", "structure": {"cell": {"a": 10.289, "b": 17.742, "c": 7.79, "beta": 91.97}, "sites": [["K", "4a", 0, 0.0713, 0], ["K", "4a", 0.0809, 0.2362, 0.7033], ["K", "4a", 0.0893, 0.4275, 0.5467], ["K", "4a", 0.2971, 0.3547, 0.0216], ["Ba", "4a", 0.2877, 0.0269, 0.6988], ["Ba", "4a", 0.4996, 0.2371, 0.7072], ["Sn", "4a", 0.2962, 0.1666, 0.3184], ["P", "4a", 0.0886, 0.097, 0.4061], ["P", "4a", 0.2891, 0.3017, 0.421], ["P", "4a", 0.298, 0.16, 0.9888], ["P", "4a", 0.4953, 0.0958, 0.4403]], "relaxed_in": "r²SCAN+rVV10", "before_relaxation": {"source": "a calculated one from the Materials Project", "space_group": "Cc", "cell": {"a": 10.46, "b": 17.971, "c": 7.89, "beta": 91.48}, "sites": [["K", "4a", 0, 0.0704, 0], ["K", "4a", 0.0817, 0.2362, 0.6908], ["K", "4a", 0.0838, 0.4263, 0.5235], ["K", "4a", 0.2969, 0.3571, 0.0117], ["Ba", "4a", 0.2871, 0.0285, 0.6894], ["Ba", "4a", 0.4981, 0.2374, 0.6908], ["Sn", "4a", 0.2959, 0.1672, 0.3054], ["P", "4a", 0.0906, 0.0973, 0.3972], ["P", "4a", 0.29, 0.3023, 0.4087], ["P", "4a", 0.2951, 0.1616, 0.9764], ["P", "4a", 0.4937, 0.0961, 0.4251]]}}, "values": {"formation_energy_eV_per_atom": -0.794, "energy_above_hull_meV_per_atom": 0, "cohesive_energy_eV_per_atom": 3.14, "band_gap_eV": 1.04, "gap_is_direct": true, "least_direct_gap_eV": 1.04, "density_g_per_cm3": 3.15, "volume_Å3_per_atom": 32.3, "magnetic_order": "none", "formation_energy_with_spin_orbit_eV_per_atom": -0.793, "band_gap_with_spin_orbit_eV": 1.02, "least_direct_gap_with_spin_orbit_eV": 1.02, "dimensions_of_bonding": 3, "is_polar": true, "nearest_neighbours_Å": {"Sn–P": 2.53, "K–P": 3.17, "Ba–P": 3.23}, "neighbours": {"K1 and K3": "4 P at 3.17 to 3.45 Å [KP₄, with angles of 75 to 144°]", "K2": "6 P at 3.33 to 3.78 Å, 1 Sn at 3.54 Å and 2 K at 3.58 and 3.61 Å [KP₆ octahedron, uneven bonds, angles 68 to 103°]", "K4": "4 P (1 at 3.25, 2 at 3.27 and 1 at 3.46 Å) [KP₄, with angles of 77 to 139°]", "Ba1": "6 P at 3.23 to 3.70 Å and 1 Sn at 3.56 Å [BaP₆ octahedron, uneven bonds, angles 70 to 102°]", "Ba2": "6 P (5 at 3.26 to 3.44 and 1 at 4.00 Å), 2 Sn at 3.58 and 3.83 Å and 6 K at 3.76 to 4.07 Å [BaP₆ octahedron, uneven bonds, angles 67 to 102°]", "Sn": "4 P at 2.53 to 2.58 Å [SnP₄ tetrahedron, angles 106 to 112°]", "P1 and P4": "1 Sn at 2.56 to 2.58 Å, 4 K at 3.21 to 3.63 Å and 3 Ba at 3.23 to 3.54 Å", "P2": "1 Sn at 2.53 Å, 5 K at 3.17 to 3.56 Å and 2 Ba at 3.26 and 3.43 Å", "P3": "1 Sn at 2.57 Å, 4 Ba at 3.27 to 4.00 Å and 5 K at 3.38 to 3.78 Å"}, "shortest_distances_of_other_pairs_Å": {"K–Ba": 3.73}, "lowest_mixture_of_other_formulas": [{"formula": "K5SnP3", "space_group": "P2_1/c", "share_of_atoms": 0.614, "formation_energy_eV_per_atom": -0.513, "structure_is_by_analogy": true}, {"formula": "Ba5P4", "space_group": "Cmce", "share_of_atoms": 0.281, "formation_energy_eV_per_atom": -1.291, "structure_is_from": "the Materials Project"}, {"formula": "Ba3P4", "space_group": "Fdd2", "share_of_atoms": 0.06, "formation_energy_eV_per_atom": -1.186, "structure_is_from": "the Materials Project"}, {"formula": "KSn", "space_group": "I4_1/acd", "share_of_atoms": 0.045, "formation_energy_eV_per_atom": -0.38, "structure_is_from": "the Materials Project"}], "energy_above_that_mixture_meV_per_atom": -28}, "notes_on_the_results": {"notes": ["Through its 6 P, Ba1 shares faces with 2 Ba and 1 Sn, edges with 2 Ba and 1 Sn, and corners with 4 Ba (Ba–P–Ba 128 to 144°) and 1 Sn. Through its 6 P, Ba2 shares a face with 1 Sn, edges with 2 Ba and 1 Sn, and corners with 8 Ba (Ba–P–Ba 126 to 144°) and 1 Sn. Through its 4 P, Sn shares faces with 2 Ba, edges with 2 Ba, and corners with 2 Ba. That count leaves out K.", "The formation energy is relative to bcc K, bcc Ba, grey Sn and black P (measured enthalpies usually start from red P or else from white P, which lies higher).", "No moments survive from a start with parallel spins.", "The band gap is direct, at Γ.", "At its size, the gap in r²SCAN+rVV10 is typically 20 to 40% too narrow, by our tests, and can be under half the real one."], "on_the_method": {"known_error": "On compounds with a large volume per atom in our tests, it missed measured formation enthalpies by 0.06 eV per atom and volumes by 1.7% on average. Its competing phases and elements may have used any of our builds. Put on one zero, their energies agreed within 0.13 meV per atom in nine of ten, but about one magnetic run in fifty ended in another state."}}, "run_times": {"relaxation_and_ground_state": ["The learned potential PET-MAD, first guess at the structure, which DFT may not use (22 atoms): 10 s on 4 vCPUs (AMD EPYC).", "r²SCAN+rVV10 single point, 2 runs (22 atoms): 9 s (16 k-points, spin-polarised) and 29 s (64 k-points) on 16 vCPUs.", "r²SCAN+rVV10 single point (22 atoms, 12 k-points): 33 s on 4 vCPUs (Intel Xeon).", "r²SCAN+rVV10 relaxation (22 atoms, 36 k-points, 5 steps): 14 s on 16 vCPUs (AMD EPYC).", "r²SCAN+rVV10 single point with band energies, 2 runs (22 atoms, 16 k-points): 7 s (bands at 5 k-points) and 41 s (bands at 46 k-points) on 16 vCPUs.", "r²SCAN+rVV10+SOC single point with band energies (22 atoms, 12 k-points, bands at 10 k-points): 38 s on 16 vCPUs (AMD EPYC).", "Together these used 40 vCPU-minutes."]}}